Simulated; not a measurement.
{"formula": "ScIr4Ga3", "space_group": "P4/mmm", "property": "Bader charges", "method": {"name": "r²SCAN, with Bader's analysis of the density", "program": "our DFT code", "known_error": "In our tests on over 100 crystals, our DFT code's and VASP's mean charges of an element differed by 0.01 e in the median, and by about 0.3 e at most, in perchlorates, where our DFT code's match a calculation with all the electrons."}, "notes": ["Sites are numbered by element in the order of the structure's list, and are given only where an element's atoms differ by 0.05 e or more.", "A Bader charge is not an oxidation state: in a salt it's usually smaller, and in an alloy it also counts how the atoms share the space.", "Our own script averages the atoms' charges, and gives any maximum of the density on a bond between two like atoms of a non-metal or metalloid to those atoms.", "Electrons between the atoms, as in an electride, count as an atom's unless the density has a maximum there.", "The values leave out spin–orbit coupling."], "values": {"mean_charges_e": {"Sc": 1.61, "Ir": -0.99, "Ga": 0.79}, "charges_of_unlike_sites_e": {"Ga1": 0.88, "Ga2": 0.62, "Ga3": 0.86}, "mean_basin_volumes_Å3": {"Sc": 8.9, "Ir": 18.9, "Ga": 10.3}}, "structure": {"cell": {"a": 4.228, "c": 6.463}, "sites": [["Sc", "1a", 0, 0, 0], ["Ir", "4i", 0, 0.5, 0.2645], ["Ga", "1b", 0, 0, 0.5], ["Ga", "1c", 0.5, 0.5, 0], ["Ga", "1d", 0.5, 0.5, 0.5]], "relaxed_in": "r²SCAN", "starting_structure": "a calculated one from the Alexandria database"}, "ground_state": {"method": "r²SCAN", "program": "our DFT code", "energy_above_hull_meV_per_atom": 0, "magnetic_order": "none"}, "run_times": {"this_property": ["Our DFT code, r²SCAN single point with Bader charges (8 atoms, 720 k-points): 21 s on 4 vCPUs (AMD EPYC)."]}}